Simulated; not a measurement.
{"material": "amorphous SiO₂/largely crystalline HfO₂ with an oxide layer of 75% Lu and 25% V", "family": "dipole layers between amorphous silica and largely crystalline hafnia", "design": {"dopant": "Lu", "codopant": "V", "share": 25}, "added_cations_1e14_per_cm2": {"Lu": 5.44, "V": 1.81}, "method": "Learned potentials made this structure. NEP89 quenched the two films, and PET-MAD relaxed them, and then, with every mass set to 25 u, melted the middle of the stack at 5000 K, held it at 3200 K for 4.5 ps, cooled it to 1400 K in 9 ps and then to 100 K, and relaxed it. r²SCAN at 500 eV (PAW, Γ point, dipole correction) then relaxed it for up to 12 steps, towards 0.12 eV/Å. Atoms tagged 0 stayed where the potentials put them, and those tagged 2 moved as one body. The undoped stacks' and crystalline oxides' values were calculated beforehand in the DFT code, with the same PAW files. A threshold shift is the vacuum step of a blank, which is the same stack with a layer of HfO₂, less this stack's.", "check_against_measurements": "This method missed its check: for six elements, differences between mean shifts were 0.32 V off, where 0.25 was allowed and predicting no change gives 0.44. That supports a large change's direction, and not its size. The other quantities are unchecked. No measured shift was compared for Lu. No measured shift was compared for V.", "limits": "There is no silicon channel, gate metal or fixed charge, and the layer was put at the interface by hand. The potentials have no explicit long-range electrostatics. PET-MAD's energies favour large dipoles more than r²SCAN's do, so it probably exaggerates differences between layers. The slab's free faces can set its gap. The melt's height is fixed by an assumed volume for each oxide, which the added thickness mostly repeats.", "note": "This is one small glass. Its step scatters from glass to glass by 0.6 to 1.2 V, depending on the layer, so only the mean of many is a prediction. A state's shares are as the DFT code divides it among the atoms, and another division would give other shares.", "zero_of_the_shifts": "The blank only adds HfO₂ to HfO₂, which should shift nothing, yet its vacuum step lies 0.26 ± 0.05 V from that of the stack with no layer, for an unknown cause. So the zero of these shifts is unsure by about that much, and those from the blank were mostly more negative than the measured ones. This layer's mean shift is negative from the blank and positive from the stack with no layer, so the calculation doesn't show which way it moves a threshold.", "threshold_shift_of_all_cells_V": {"mean": -0.107, "standard_error": 0.081, "cells": 127, "mean_from_the_stack_with_no_layer": 0.166}, "r2SCAN": {"vacuum_step_hafnia_less_silica_eV": -0.987, "slab_gap_eV": 1.923, "highest_filled_state_shares": {"Si": 0.0, "O": 0.93, "Hf": 0.07, "V": 0.0, "Lu": 0.0}, "lowest_empty_state_shares": {"Si": 0.0, "O": 0.25, "Hf": 0.03, "V": 0.71, "Lu": 0.0}, "threshold_shift_V": -0.432, "largest_force_left_eV_per_angstrom": 0.062, "dopants": {"Lu": {"effective_coordination_number": 5.44, "oxygen_bond_angstrom": 2.22, "share_of_its_oxygens_on_Si": 0.48, "share_of_its_oxygens_on_Hf": 0.55}, "V": {"effective_coordination_number": 3.78, "oxygen_bond_angstrom": 1.769, "share_of_its_oxygens_on_Si": 0.1, "share_of_its_oxygens_on_Hf": 0.7}}, "Si_O_Si_bridges": 40, "oxygens_on_one_Si": 16, "O_O_bonds": 0}, "structure_from_the_learned_potentials": {"cell_angstrom": [10.5, 10.5, 29.0], "elements": "Si O O Si Si Si Si O O Si Si O Si O O O O O O Si O O Si O O O O Si O Si O Si O O O O O O Si O O O Si O Si O Si Si O Si O Si Si O O Si O O O O O O O Si O Si O O O O O O O O O Hf Hf Hf O O O Hf O Hf O Hf O Hf Hf Hf O O O Hf O O Hf Hf O O Hf Hf O O O Hf O O Hf O O Hf O O O O O Hf Hf O O Hf O O Hf O O Hf Hf O O O O O O O O O O O Hf O O O O O O V Lu O Lu O O Lu O Lu O O O Lu O O V O Lu O", "tags": "0001100000110101011101100110010111110111010011111000110111100100101010101212122222122221221121121121212111221112112121221122122221112112112111221111111111111111111111", "positions_angstrom": [[0.76, 0.581, 5.732], [4.452, 4.374, 7.898], [8.65, 3.185, 6.622], [3.696, 2.611, 13.609], [9.575, 3.669, 10.282], [4.683, 7.5, 6.432], [5.706, 1.906, 5.825], [0.191, 9.733, 6.439], [2.17, 0.05, 5.08], [8.631, 1.666, 6.032], [6.354, 7.328, 10.485], [4.788, 7.005, 10.279], [9.533, 9.768, 7.582], [9.347, 5.712, 12.774], [4.379, 6.017, 5.819], [8.186, 4.067, 11.099], [1.183, 1.844, 6.658], [9.8, 2.073, 10.173], [7.777, 6.024, 15.568], [5.867, 1.287, 15.224], [5.341, 3.475, 5.56], [5.756, 10.118, 9.042], [6.44, 5.463, 14.807], [3.704, 10.429, 7.335], [3.813, 7.754, 7.788], [7.949, 0.309, 10.371], [0.294, 4.374, 11.085], [9.352, 4.511, 7.225], [2.787, 3.875, 5.922], [0.102, 5.888, 11.691], [4.206, 8.718, 5.441], [7.898, 5.182, 12.267], [10.133, 10.057, 9.09], [7.02, 4.628, 13.514], [7.153, 1.779, 16.094], [6.074, 10.415, 14.438], [7.197, 1.58, 5.282], [3.726, 1.23, 9.499], [3.306, 4.244, 9.054], [6.963, 6.426, 11.674], [8.646, 0.603, 7.275], [4.046, 3.558, 10.363], [1.56, 3.396, 6.869], [2.054, 3.38, 8.414], [3.451, 7.27, 9.305], [1.515, 6.443, 12.261], [2.597, 8.78, 13.94], [4.216, 1.986, 10.839], [2.532, 8.38, 9.926], [7.62, 7.162, 7.58], [9.89, 1.242, 5.039], [4.726, 0.668, 8.365], [6.431, 10.415, 10.477], [3.386, 1.843, 12.209], [8.622, 8.436, 7.577], [9.555, 0.478, 10.358], [7.154, 7.049, 9.133], [9.343, 0.649, 14.228], [5.639, 1.18, 11.153], [9.582, 4.357, 8.821], [0.354, 4.46, 6.59], [3.748, 8.452, 12.794], [4.675, 0.869, 5.105], [4.265, 4.461, 6.274], [10.226, 10.294, 11.627], [3.661, 10.243, 5.71], [2.805, 5.753, 9.365], [8.454, 5.859, 6.996], [10.12, 7.036, 10.673], [5.608, 1.663, 7.442], [6.357, 8.892, 11.185], [6.298, 7.531, 6.693], [2.355, 1.608, 20.241], [6.557, 1.639, 23.959], [4.639, 3.513, 18.148], [5.119, 1.638, 22.433], [8.432, 7.572, 16.55], [10.374, 5.134, 22.429], [6.231, 10.387, 22.146], [9.002, 5.132, 23.897], [3.705, 6.894, 21.953], [10.369, 1.638, 22.43], [7.376, 6.86, 18.496], [5.116, 8.639, 22.438], [3.703, 10.391, 21.95], [7.704, 10.386, 23.531], [8.963, 3.378, 21.945], [3.6, 7.096, 19.875], [7.707, 6.886, 23.531], [7.708, 3.383, 23.529], [6.776, 8.546, 16.566], [7.785, 8.958, 20.006], [3.746, 8.643, 23.911], [8.882, 3.292, 19.753], [2.62, 2.312, 17.479], [8.957, 6.888, 21.946], [3.531, 0.023, 19.892], [6.261, 8.856, 18.506], [1.305, 8.638, 23.958], [9.596, 5.182, 20.153], [2.454, 6.888, 23.535], [3.385, 3.321, 19.823], [6.24, 3.386, 22.137], [10.13, 1.622, 20.346], [2.737, 5.114, 16.425], [0.938, 1.905, 18.616], [0.991, 3.386, 22.138], [6.563, 5.134, 23.958], [2.516, 0.496, 16.365], [7.549, 10.499, 18.15], [1.913, 8.766, 16.773], [2.456, 3.386, 23.532], [4.884, 1.694, 20.233], [5.029, 8.516, 20.281], [0.983, 6.888, 22.145], [8.304, 8.827, 13.314], [0.981, 10.389, 22.144], [8.953, 7.062, 19.814], [2.452, 10.389, 23.535], [8.998, 8.638, 23.901], [9.577, 2.582, 18.009], [2.95, 7.026, 16.754], [3.747, 1.638, 23.907], [3.712, 3.384, 21.949], [3.746, 3.47, 16.265], [6.232, 6.889, 22.147], [1.31, 5.135, 23.958], [10.368, 8.639, 22.431], [5.123, 5.135, 22.434], [9.945, 10.366, 18.577], [9.522, 9.047, 15.621], [2.442, 8.77, 20.136], [8.954, 10.389, 21.944], [4.554, 5.237, 20.146], [1.564, 3.761, 19.289], [6.558, 8.637, 23.961], [10.304, 8.466, 20.351], [7.164, 3.718, 18.902], [1.305, 1.641, 23.959], [7.688, 1.433, 20.069], [1.001, 8.76, 18.644], [0.65, 1.03, 16.476], [3.751, 5.137, 23.903], [8.997, 1.633, 23.904], [3.607, 4.212, 13.531], [4.872, 10.28, 18.383], [1.028, 8.994, 13.429], [9.673, 9.588, 13.906], [0.923, 8.551, 11.175], [5.589, 4.692, 15.979], [9.053, 0.79, 16.561], [4.705, 1.364, 16.396], [5.508, 6.667, 14.181], [3.48, 6.204, 13.044], [2.74, 2.221, 14.868], [6.096, 1.73, 18.317], [2.063, 0.046, 18.411], [4.616, 7.189, 17.981], [5.236, 2.368, 14.14], [6.008, 8.669, 13.475], [2.041, 6.86, 18.572], [3.138, 10.03, 14.741], [8.668, 0.05, 19.827], [2.689, 7.311, 14.718], [5.923, 5.222, 18.179], [9.861, 7.496, 18.005]]}, "structure_after_r2SCAN": {"cell_angstrom": [10.5, 10.5, 29.0], "elements": "Si O O Si Si Si Si O O Si Si O Si O O O O O O Si O O Si O O O O Si O Si O Si O O O O O O Si O O O Si O Si O Si Si O Si O Si Si O O Si O O O O O O O Si O Si O O O O O O O O O Hf Hf Hf O O O Hf O Hf O Hf O Hf Hf Hf O O O Hf O O Hf Hf O O Hf Hf O O O Hf O O Hf O O Hf O O O O O Hf Hf O O Hf O O Hf O O Hf Hf O O O O O O O O O O O Hf O O O O O O V Lu O Lu O O Lu O Lu O O O Lu O O V O Lu O", "tags": "0001100000110101011101100110010111110111010011111000110111100100101010101212122222122221221121121121212111221112112121221122122221112112112111221111111111111111111111", "positions_angstrom": [[0.76, 0.581, 5.732], [4.452, 4.374, 7.898], [8.65, 3.185, 6.622], [3.779, 2.759, 13.571], [9.622, 3.691, 10.29], [4.683, 7.5, 6.432], [5.706, 1.906, 5.825], [0.191, 9.733, 6.439], [2.17, 0.05, 5.08], [8.631, 1.666, 6.032], [6.384, 7.345, 10.493], [4.811, 7.027, 10.298], [9.533, 9.768, 7.582], [9.419, 5.764, 12.751], [4.379, 6.017, 5.819], [8.247, 4.081, 11.127], [1.183, 1.844, 6.658], [9.854, 2.094, 10.175], [7.85, 6.196, 15.567], [5.959, 1.487, 15.183], [5.341, 3.475, 5.56], [5.763, 10.116, 9.024], [6.534, 5.615, 14.792], [3.704, 10.429, 7.335], [3.813, 7.754, 7.788], [7.968, 0.352, 10.32], [0.357, 4.412, 11.059], [9.352, 4.511, 7.225], [2.787, 3.875, 5.922], [0.168, 5.923, 11.67], [4.206, 8.718, 5.441], [7.968, 5.223, 12.27], [10.146, 10.076, 9.079], [7.108, 4.717, 13.546], [7.24, 2.011, 16.041], [6.17, 10.583, 14.462], [7.197, 1.58, 5.282], [3.737, 1.234, 9.506], [3.308, 4.25, 9.05], [7.025, 6.439, 11.651], [8.646, 0.603, 7.275], [4.085, 3.57, 10.331], [1.56, 3.396, 6.869], [2.054, 3.38, 8.414], [3.475, 7.274, 9.314], [1.558, 6.503, 12.275], [2.681, 8.97, 13.919], [4.249, 2.009, 10.831], [2.569, 8.394, 9.935], [7.62, 7.162, 7.58], [9.89, 1.242, 5.039], [4.726, 0.668, 8.365], [6.459, 10.432, 10.444], [3.426, 1.937, 12.209], [8.622, 8.436, 7.577], [9.574, 0.504, 10.343], [7.154, 7.05, 9.126], [9.397, 0.794, 14.198], [5.662, 1.184, 11.135], [9.582, 4.357, 8.821], [0.354, 4.46, 6.59], [3.809, 8.624, 12.761], [4.675, 0.869, 5.105], [4.265, 4.461, 6.274], [10.218, 10.324, 11.63], [3.661, 10.243, 5.71], [2.822, 5.763, 9.372], [8.454, 5.859, 6.996], [10.2, 7.065, 10.639], [5.608, 1.663, 7.442], [6.412, 8.916, 11.166], [6.298, 7.531, 6.693], [2.434, 1.865, 20.211], [6.621, 1.908, 23.933], [4.71, 3.755, 18.116], [5.183, 1.907, 22.407], [8.518, 7.749, 16.538], [10.438, 5.403, 22.403], [6.295, 10.656, 22.12], [9.066, 5.401, 23.871], [3.769, 7.163, 21.928], [10.433, 1.907, 22.404], [7.458, 7.1, 18.493], [5.18, 8.908, 22.413], [3.767, 10.66, 21.925], [7.768, 10.656, 23.505], [9.027, 3.647, 21.92], [3.686, 7.357, 19.853], [7.771, 7.155, 23.505], [7.771, 3.652, 23.503], [6.886, 8.746, 16.547], [7.872, 9.216, 19.979], [3.809, 8.912, 23.885], [8.972, 3.56, 19.714], [2.692, 2.549, 17.431], [9.021, 7.157, 21.92], [3.611, 0.277, 19.862], [6.361, 9.12, 18.477], [1.369, 8.908, 23.932], [9.686, 5.439, 20.143], [2.518, 7.157, 23.51], [3.47, 3.579, 19.805], [6.304, 3.655, 22.112], [10.198, 1.868, 20.313], [2.802, 5.336, 16.366], [1.035, 2.159, 18.576], [1.054, 3.655, 22.112], [6.626, 5.403, 23.933], [2.612, 0.71, 16.341], [7.639, 10.755, 18.116], [2.029, 9.002, 16.77], [2.52, 3.655, 23.506], [4.961, 1.956, 20.203], [5.113, 8.776, 20.249], [1.047, 7.157, 22.119], [8.35, 8.952, 13.307], [1.045, 10.658, 22.119], [9.038, 7.317, 19.792], [2.516, 10.658, 23.509], [9.061, 8.907, 23.875], [9.661, 2.824, 17.975], [3.005, 7.234, 16.757], [3.811, 1.908, 23.881], [3.776, 3.654, 21.924], [3.808, 3.696, 16.225], [6.296, 7.158, 22.121], [1.374, 5.404, 23.932], [10.432, 8.908, 22.405], [5.187, 5.404, 22.408], [10.025, 10.613, 18.547], [9.625, 9.187, 15.58], [2.525, 9.024, 20.108], [9.017, 10.658, 21.918], [4.645, 5.497, 20.123], [1.653, 4.014, 19.256], [6.621, 8.906, 23.935], [10.374, 8.744, 20.329], [7.26, 3.978, 18.866], [1.368, 1.91, 23.934], [7.775, 1.689, 20.031], [1.083, 9.011, 18.626], [0.745, 1.235, 16.435], [3.815, 5.406, 23.877], [9.061, 1.902, 23.878], [3.713, 4.362, 13.48], [4.953, 10.528, 18.348], [1.105, 9.137, 13.42], [9.731, 9.734, 13.874], [0.97, 8.597, 11.196], [5.663, 4.867, 15.958], [9.146, 1.046, 16.528], [4.798, 1.6, 16.354], [5.611, 6.812, 14.145], [3.548, 6.367, 13.026], [2.829, 2.413, 14.841], [6.172, 1.991, 18.271], [2.14, 0.296, 18.397], [4.688, 7.412, 17.944], [5.327, 2.498, 14.043], [6.094, 8.836, 13.49], [2.112, 7.095, 18.572], [3.208, 10.238, 14.702], [8.766, 0.313, 19.814], [2.8, 7.516, 14.716], [5.994, 5.468, 18.145], [9.949, 7.741, 17.994]]}, "run_times": ["melt and quench of 2 cells with the learned potential PET-MAD, 64 runs (166 atoms): 2,154 to 5,784 s each on 4 vCPUs (AMD EPYC, Intel Xeon).", "r²SCAN relaxation, 128 runs (166 atoms): 105 to 1,331 s each on 16 vCPUs (AMD EPYC, Intel Xeon).", "HSE06 single point, 4 runs (166 atoms): 448 to 877 s each on 16 vCPUs (AMD EPYC, Intel Xeon)."]}